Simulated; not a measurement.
{"formula": "EuAg2Te2", "space_group": "P-3m1", "property": "magnetic ground state among collinear orders", "method": {"name": "r²SCAN+rVV10", "program": "dft", "known_error": "On compounds whose moments are Eu's in our tests, it told rightly whether a magnet has a net moment or is an antiferromagnet in 40 of 65, gave a net moment to 25 of the 51 antiferromagnets, and gave moments to all 6 that have no magnetic order. Its competing phases and elements may have used any of our builds. Put on one zero, their energies agreed within 0.13 meV per atom in nine of ten, but about one magnetic run in fifty ended in another state."}, "notes": ["The moments are spins alone, and a site's is that within a sphere whose radius is about 0.4 of its atom's shortest bond.", "The values with spin–orbit coupling rest on a further run, with no atom moved and the spins started along c. All the others leave it out.", "r²SCAN can make the volume of a compound of divalent Eu 5% too small.", "r²SCAN puts europium's filled 4f states too high, so the real gap may be much wider than r²SCAN's.", "The ground state's two gaps alone don't show whether spin–orbit coupling has inverted the bands.", "With spin–orbit coupling a gap in r²SCAN+rVV10 is usually too narrow, unless the bands are inverted, so it needn't be nearer the real one than the gap without."], "caution": "Some of these results are doubtful; see the notes after them.", "structure": {"cell": {"a": 4.633, "c": 7.537}, "sites": [["Ag", "2d", "1/3", "2/3", 0.3769], ["Eu", "1a", 0, 0, 0], ["Te", "2d", "1/3", "2/3", 0.757]], "relaxed_in": "r²SCAN+rVV10", "starting_structure": "a calculated one from the Alexandria database"}, "values": {"magnetic_order": "ferromagnetic", "kind_of_order_is_decided_in_this_method": false, "net_moment_μB_per_formula_unit": 7.0, "magnetisation_T": 0.58, "site_moments_μB": {"Eu": 6.91}, "with_spin_orbit": {"sizes_of_spin_moments_μB": {"Eu": 6.89}, "net_spin_moment_μB_per_formula_unit": 6.98}, "without_it_on_the_same_k_points": {"sizes_of_spin_moments_μB": {"Eu": 6.91}, "net_spin_moment_μB_per_formula_unit": 7.0}, "list_of_orders": [{"order": "parallel spins", "energy_meV_per_magnetic_atom": 0}, {"order": "spins opposed in none of the Eu–Eu pairs at 4.63 Å and all at 7.54 Å", "energy_meV_per_magnetic_atom": 0.7}, {"order": "spins opposed in 1/3 of the Eu–Eu pairs at 4.63 Å and none at 7.54 Å", "energy_meV_per_magnetic_atom": 3.3}, {"order": "spins opposed in 2/3 of the Eu–Eu pairs at 4.63 Å and none at 7.54 Å", "energy_meV_per_magnetic_atom": 6.3}]}, "ground_state": {"method": "r²SCAN+rVV10", "program": "dft", "energy_above_hull_meV_per_atom": 15}, "notes_on_the_results": {"notes": ["By their coarse meshes of k-points, the list's energies can be several meV off.", "Learned potentials relaxed some other structures of this formula and put them higher, and DFT didn't calculate them, so one may still be lower.", "The magnetic order is undecided, since the lowest states are too close to rank with confidence. One of them has opposed spins and no net moment, and the values are for another.", "This is the lowest state found from five collinear starts. The list's distances and energies, per Eu, are from rougher runs with fewer k-points, on the structure relaxed from parallel spins. With the full k-points, and relaxed only where that promised a gain, the best other state lies 0.7 meV per Eu higher. The gap depends on the order: in r²SCAN+rVV10 and on the same k-points, another state, with opposed spins and no net moment, has a gap that is 0.13 eV wider. The list leaves out further states, from +6.3 up."]}}